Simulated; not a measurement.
{"formula": "CsSn2(AsO4)3", "space_group": "R-3c", "property": "relaxed structure and formation energy", "method": {"name": "r²SCAN", "program": "dft", "known_error": "On oxides and halides in our tests, it missed measured formation enthalpies by 0.07 eV per atom and volumes by 1% on average. Its competing phases and elements may have used any of our builds. Put on one zero, their energies agreed within 0.13 meV per atom in nine of ten, but about one magnetic run in fifty ended in another state."}, "notes": ["A learned potential took the relaxation's first steps, and DFT finished it. No distortion of lower symmetry was looked for, except any that an order of spins or orbitals brings, so the crystal may be unstable against one.", "The values with spin–orbit coupling rest on a further run, with no atom moved. All the others leave it out.", "The hull is built from a list of measured and predicted phases of these elements, in the same method. Most of those were relaxed by a learned potential and then loosely by DFT, which in a few left the potential's cell as it was.", "A label such as O1 counts that element's sites, in the structure's order.", "Our list of phases has no other structure of this formula, so none was compared.", "The gap in r²SCAN is typically 20 to 30% too narrow, by our tests."], "values": {"formation_energy_eV_per_atom": -1.602, "energy_above_hull_meV_per_atom": 0, "cohesive_energy_eV_per_atom": 4.37, "band_gap_eV": 3.08, "gap_is_direct": true, "least_direct_gap_eV": 3.08, "density_g_per_cm3": 4.69, "volume_Å3_per_atom": 15.47, "magnetic_order": "none", "formation_energy_with_spin_orbit_eV_per_atom": -1.598, "band_gap_with_spin_orbit_eV": 3.09, "least_direct_gap_with_spin_orbit_eV": 3.09, "dimensions_of_bonding": 3, "is_polar": false, "nearest_neighbours_Å": {"As–O": 1.67, "Sn–O": 2.04, "Cs–O": 3.05}, "neighbours": {"Cs": "12 O (6 at 3.05 and 6 at 3.47 Å)", "Sn": "6 O at 2.04 Å [SnO₆ octahedron, angles 84 to 100°]", "As": "4 O (2 at 1.67 and 2 at 1.69 Å) [AsO₄ tetrahedron, angles 102 to 118°]", "O1": "1 As at 1.67 Å, 1 Sn at 2.04 Å (As–O–Sn 158°) and 1 Cs at 3.05 Å", "O2": "1 As at 1.69 Å, 1 Sn at 2.04 Å (As–O–Sn 135°) and 1 Cs at 3.47 Å"}, "shortest_distances_of_other_pairs_Å": {"Cs–As": 3.82, "Cs–Sn": 3.9}, "lowest_mixture_of_other_formulas": [{"formula": "SnAs2O7", "space_group": "P2_1/c", "share_of_atoms": 0.556, "formation_energy_eV_per_atom": -1.457, "structure_is_by_analogy": true}, {"formula": "CsSnO(AsO4)", "space_group": "Pna2_1", "share_of_atoms": 0.444, "formation_energy_eV_per_atom": -1.768, "structure_is_by_analogy": true}], "energy_above_that_mixture_meV_per_atom": -7}, "structure": {"cell": {"a": 8.7, "c": 25.483}, "sites": [["Cs", "6b", 0, 0, 0], ["Sn", "12c", 0, 0, 0.153], ["As", "18e", 0.2766, 0, 0.25], ["O", "36f", 0.0355, 0.1967, 0.8974], ["O", "36f", 0.0856, 0.2199, 0.1991]], "relaxed_in": "r²SCAN", "before_relaxation": {"source": "a calculated one from the Materials Cloud three-dimensional crystals database, as copied in the data set Massive Atomic Diversity", "space_group": "R-3c", "cell": {"a": 8.767, "c": 25.544}, "sites": [["Cs", "6b", 0, 0, 0], ["Sn", "12c", 0, 0, 0.1529], ["As", "18e", 0.2758, 0, 0.25], ["O", "36f", 0.0393, 0.1943, 0.899], ["O", "36f", 0.0893, 0.2216, 0.1978]]}}, "notes_on_the_results": {"notes": ["Through its 6 O, Sn shares corners with 6 As. Through its 4 O, As shares corners with 4 Sn. That count leaves out Cs.", "The formation energy is relative to bcc Cs, grey Sn, black As (not its usual form) and O₂ molecules.", "No moments survive from a start with parallel spins.", "The band gap is direct, at Γ."]}, "run_times": {"relaxation_and_ground_state": ["The learned potential PET-MAD, first guess at the structure, which DFT may not use (36 atoms): 15 s on 4 vCPUs (Intel Xeon).", "r²SCAN single point, 3 runs (36 atoms): from 16 s (16 k-points) to 32 s (108 k-points) on 4 vCPUs, summing to 75 s.", "r²SCAN relaxation (36 atoms, 25 k-points, 5 steps): 7 s on 16 vCPUs (AMD EPYC).", "r²SCAN single point with band energies, 2 runs (36 atoms, 25 k-points): 22 s (bands at 3 k-points) and 24 s (bands at 28 k-points) on 4 vCPUs (Intel Xeon).", "r²SCAN+SOC single point with band energies (36 atoms, 16 k-points, bands at 7 k-points): 35 s on 4 vCPUs (Intel Xeon 6975P-C).", "Together these used 13 vCPU-minutes."]}}